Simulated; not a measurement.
{"material": "Hf(0001) on Li₂O(110) (antifluorite structure)", "family": "metal films on oxides and halides", "design": {"metal": "Hf(0001)", "substrate": "Li2O(110)"}, "interface": "Hf(0001) on Li₂O(110) (antifluorite structure)", "metal_structure": "hcp", "model": "A clean film on a clean face, at 0 K. It is strained to a common cell with at least six of its atoms to a layer, and never to a smaller one or a multiple of that, even where the two lattices match, so it usually meets the face at many different sites. The work of adhesion is the work to part them, or twice the metal's surface energy if that is less. The contact angle follows from it by the Young–Dupré equation.", "method": "r²SCAN+rVV10 with PAW at 450 eV, in the DFT code. The learned potential PET-MAD searched for the face's reconstruction and the film's placing, and DFT relaxed the lowest that it found, with the ceramic's lower half held and the film's outer layers rigid. There is no dipole correction. Each material's crystal and surface energy, and an insulator's band edges, were calculated once beforehand, and aren't among this design's timed runs.", "check_against_measurements": {"summary": "The work of adhesion was compared with published wetting, mostly read at second hand (Harding 1970, Ogino 1973, Li 1992, Gladkikh 2015, and others). Nearly all is of liquid drops, whose works were divided by 0.78, the median ratio of the liquids' measured tensions to the calculated surface energies. On 46 pairs, changes were 0.73 J/m² off, against 0.84 for predicting none, but changes of substrate alone were no better than predicting none, and Fe, Co and Ni on silica came out about 1 J/m² too low. So the least change is supported only for a change of metal. A single contact angle, fitted to all pairs, does better, at 0.60. Pairs that reacted in the laboratory were left out, though some are allowed here, such as Ti on MgO. The angle was not scored, and the height and the barrier are unchecked. Three pairs that were found later, on Y₂O₃ and BaTiO₃, were missed by 0.4 to 0.6 J/m², and leave those figures nearly as they are. Only 16 of the listed crystals were compared, so the rest are unchecked, as are films of Sb, Bi and compounds.", "properties": {"work of adhesion": {"bar": "missed, with an error in a change of 0.73 J/m² where at most 0.45 was allowed, and 73% of signs right where 80% were needed", "least_change_taken_as_resolved": "0.8 J/m²"}}, "failed": {"a work of adhesion's change between two substrates": "an error in a change of 0.68 J/m², against a bar of 0.45 and 0.60 for predicting no change"}}, "work_of_adhesion_J_per_m2": 1.67, "work_to_part_J_per_m2": 1.67, "work_to_part_before_sides_relax_J_per_m2": 2.74, "work_to_part_by_PET_MAD_J_per_m2": 1.55, "given_back_as_sides_relax_J_per_m2": {"film": 0.64, "ceramic": 0.43}, "contact_angle_degrees": 103, "metal_surface_energy_J_per_m2": 2.17, "ceramic_surface_energy_mean_of_both_faces_J_per_m2": 1.21, "first_layer_above_highest_ceramic_atom_angstrom": 2.25, "first_layer_to_nearest_ceramic_atom": {"Hf–Li": {"least_angstrom": 2.65, "mean_angstrom": 2.83, "film_atoms": 10, "film_atoms_near_the_least": 8, "near_means_within_angstrom": 0.35}, "Hf–O": {"least_angstrom": 2.11, "mean_angstrom": 2.79, "film_atoms": 10, "film_atoms_near_the_least": 6, "near_means_within_angstrom": 0.35}}, "in_the_top_angstrom_of_a_cell_of_the_bare_face": "2 Li and 1 O", "area_angstrom2": 88.3, "film_principal_strains": [0.0125, -0.0079], "angle_as_laid_between_film_shortest_in_plane_bond_and_face_shortest_repeat_degrees": 25.2, "k_mesh": [5, 2, 1], "electron_barrier_with_HSE06_edges_eV": 2.28, "ceramic_HSE06_gap_on_its_mesh_eV": 6.67, "barrier_range_over_the_middle_atoms_eV": 0.33, "barrier_definition": "The bulk's HSE06 conduction edge, lined up on the electrostatic potential at the slab's middle atoms, less the slab's r²SCAN+rVV10 Fermi level. The range is the span of those atoms' line-ups. That span is between single sites of a thin, relaxed slab, and isn't the mean's error. In 173 test designs the innermost atoms alone moved the mean by at most about 0.25 eV.", "bulk_HSE06_and_r2SCAN_edges_seconds_on_16_CPUs": 6, "structure_relaxed_by_PET_MAD": {"cell_angstrom": [[3.226, 4.562, 0.0], [-12.903, 9.124, 0.0], [0.0, 0.0, 29.178]], "elements": ["Li", "Li", "Li", "Li", "Li", "Li", "Li", "Li", "Li", "Li", "Li", "Li", "O", "O", "O", "O", "O", "O", "Li", "Li", "Li", "Li", "Li", "Li", "O", "O", "O", "O", "O", "O", "Li", "Li", "Li", "Li", "Li", "Li", "Li", "Li", "Li", "Li", "Li", "Li", "Li", "Li", "Li", "Li", "Li", "Li", "O", "O", "O", "O", "O", "O", "Li", "Li", "Li", "Li", "Li", "Li", "Li", "Li", "Li", "Li", "Li", "Li", "O", "O", "O", "O", "O", "O", "Li", "Li", "Li", "Li", "Li", "Li", "Li", "Li", "Li", "Li", "Li", "Li", "O", "O", "O", "O", "O", "O", "Li", "Li", "Li", "Li", "Li", "Li", "O", "O", "O", "O", "O", "O", "Li", "Li", "Li", "Li", "Li", "Li", "Hf", "Hf", "Hf", "Hf", "Hf", "Hf", "Hf", "Hf", "Hf", "Hf", "Hf", "Hf", "Hf", "Hf", "Hf", "Hf", "Hf", "Hf", "Hf", "Hf", "Hf", "Hf", "Hf", "Hf", "Hf", "Hf", "Hf", "Hf", "Hf", "Hf", "Hf", "Hf", "Hf", "Hf", "Hf", "Hf", "Hf", "Hf", "Hf", "Hf"], "positions_angstrom": [[-8.064, 10.15, 5.5], [-4.838, 5.588, 5.5], [-4.838, 10.15, 5.5], [-1.612, 5.588, 5.5], [-11.29, 10.15, 5.5], [1.613, 5.588, 5.5], [-11.29, 8.092, 5.501], [-4.839, 8.092, 5.501], [-8.065, 8.092, 5.501], [-4.839, 3.53, 5.501], [1.613, 3.53, 5.501], [-1.613, 3.53, 5.501], [-9.676, 9.121, 5.582], [-3.225, 9.121, 5.582], [-6.45, 9.121, 5.582], [-3.225, 4.559, 5.582], [-9.676, 13.683, 5.582], [0.001, 4.559, 5.582], [-9.678, 12.541, 7.095], [-6.452, 7.979, 7.095], [-9.678, 7.979, 7.095], [-3.227, 7.979, 7.095], [-0.001, 3.417, 7.095], [-3.227, 3.417, 7.095], [-8.064, 11.403, 7.055], [-4.839, 6.841, 7.055], [-8.064, 6.841, 7.055], [-1.613, 6.841, 7.055], [-11.29, 11.403, 7.055], [-1.613, 2.279, 7.055], [-9.677, 10.264, 7.096], [-6.451, 5.702, 7.096], [-6.451, 10.264, 7.096], [-3.225, 5.702, 7.096], [0.0, 1.14, 7.096], [0.0, 5.702, 7.096], [-8.064, 10.264, 8.714], [-4.839, 5.702, 8.714], [-8.064, 5.702, 8.714], [-1.613, 5.702, 8.714], [-11.29, 10.264, 8.714], [-1.613, 1.14, 8.714], [-11.29, 7.983, 8.714], [-4.839, 7.983, 8.714], [-8.064, 7.983, 8.714], [-4.839, 3.421, 8.714], [1.613, 3.421, 8.714], [-1.613, 3.421, 8.714], [-9.677, 9.124, 8.714], [-6.452, 4.562, 8.714], [-6.452, 9.124, 8.714], [-3.226, 4.562, 8.714], [0.0, 0.0, 8.714], [0.0, 4.562, 8.714], [-9.69, 12.535, 10.342], [-6.452, 7.998, 10.286], [-9.662, 8.004, 10.326], [-3.194, 7.985, 10.279], [0.0, 3.399, 10.306], [-3.263, 3.411, 10.285], [-9.669, 10.274, 10.346], [-6.424, 5.714, 10.294], [-6.445, 10.288, 10.302], [-3.253, 5.7, 10.283], [-0.012, 1.12, 10.328], [-0.005, 5.687, 10.285], [-8.046, 11.41, 10.384], [-4.828, 6.837, 10.349], [-8.041, 6.878, 10.362], [-1.624, 6.847, 10.351], [1.599, 2.274, 10.388], [-1.636, 2.241, 10.353], [-7.995, 10.271, 11.991], [-4.822, 5.666, 11.968], [-8.008, 5.73, 11.84], [-1.654, 5.659, 11.804], [-11.316, 10.259, 11.962], [-1.685, 1.054, 11.961], [-11.273, 8.0, 11.945], [-4.789, 8.037, 11.783], [-7.996, 8.071, 11.973], [-4.858, 3.454, 11.974], [1.56, 3.421, 12.009], [-1.687, 3.399, 11.81], [-9.668, 9.174, 12.031], [-6.473, 4.574, 11.971], [-6.337, 9.16, 11.975], [-3.206, 4.546, 11.967], [-12.905, 9.068, 12.038], [-0.118, 4.52, 11.967], [-9.613, 12.5, 13.701], [-6.158, 7.983, 13.509], [-9.664, 8.036, 13.586], [-3.364, 7.97, 13.581], [-0.32, 3.347, 13.506], [-3.159, 3.381, 13.569], [-7.907, 11.328, 13.61], [-4.787, 6.627, 13.631], [-7.911, 7.1, 13.625], [-1.66, 7.039, 13.635], [1.43, 2.368, 13.604], [-1.767, 2.013, 13.597], [-9.671, 10.308, 13.644], [-6.519, 5.723, 13.58], [-6.185, 10.305, 13.579], [-3.093, 5.698, 13.58], [-0.035, 1.057, 13.604], [-0.265, 5.665, 13.54], [-7.68, 11.129, 15.695], [-4.51, 12.249, 15.671], [-9.522, 13.361, 16.556], [-6.726, 13.999, 16.452], [-11.581, 15.283, 15.7], [-8.572, 16.344, 15.651], [-14.549, 16.644, 15.74], [-11.729, 18.161, 16.332], [-17.33, 18.374, 16.334], [-14.485, 19.87, 15.73], [-7.673, 12.761, 18.783], [-4.688, 14.159, 18.593], [-10.257, 15.02, 18.676], [-7.353, 15.975, 18.651], [-12.902, 16.478, 18.546], [-9.639, 17.996, 18.49], [-15.277, 18.35, 18.555], [-12.567, 19.893, 18.52], [-5.16, 11.071, 18.573], [-15.21, 21.399, 18.562], [-6.922, 11.19, 21.164], [-4.019, 12.559, 21.164], [-9.502, 13.015, 21.164], [-6.599, 14.383, 21.164], [-12.083, 14.84, 21.164], [-9.18, 16.208, 21.164], [-14.664, 16.664, 21.164], [-11.76, 18.033, 21.164], [-17.244, 18.489, 21.164], [-14.341, 19.858, 21.164], [-7.675, 12.863, 23.678], [-4.771, 14.231, 23.678], [-10.255, 14.687, 23.678], [-7.352, 16.056, 23.678], [-12.836, 16.512, 23.678], [-9.933, 17.881, 23.678], [-15.416, 18.337, 23.678], [-12.513, 19.706, 23.678], [-5.094, 11.038, 23.678], [-15.094, 21.53, 23.678]]}, "structure_relaxed_by_DFT": {"cell_angstrom": [[3.226, 4.562, 0.0], [-12.903, 9.124, 0.0], [0.0, 0.0, 29.178]], "elements": ["Li", "Li", "Li", "Li", "Li", "Li", "Li", "Li", "Li", "Li", "Li", "Li", "O", "O", "O", "O", "O", "O", "Li", "Li", "Li", "Li", "Li", "Li", "O", "O", "O", "O", "O", "O", "Li", "Li", "Li", "Li", "Li", "Li", "Li", "Li", "Li", "Li", "Li", "Li", "Li", "Li", "Li", "Li", "Li", "Li", "O", "O", "O", "O", "O", "O", "Li", "Li", "Li", "Li", "Li", "Li", "Li", "Li", "Li", "Li", "Li", "Li", "O", "O", "O", "O", "O", "O", "Li", "Li", "Li", "Li", "Li", "Li", "Li", "Li", "Li", "Li", "Li", "Li", "O", "O", "O", "O", "O", "O", "Li", "Li", "Li", "Li", "Li", "Li", "O", "O", "O", "O", "O", "O", "Li", "Li", "Li", "Li", "Li", "Li", "Hf", "Hf", "Hf", "Hf", "Hf", "Hf", "Hf", "Hf", "Hf", "Hf", "Hf", "Hf", "Hf", "Hf", "Hf", "Hf", "Hf", "Hf", "Hf", "Hf", "Hf", "Hf", "Hf", "Hf", "Hf", "Hf", "Hf", "Hf", "Hf", "Hf", "Hf", "Hf", "Hf", "Hf", "Hf", "Hf", "Hf", "Hf", "Hf", "Hf"], "positions_angstrom": [[-8.064, 10.15, 5.5], [-4.838, 5.588, 5.5], [-4.838, 10.15, 5.5], [-1.612, 5.588, 5.5], [-11.29, 10.15, 5.5], [1.613, 5.588, 5.5], [-11.29, 8.092, 5.501], [-4.839, 8.092, 5.501], [-8.065, 8.092, 5.501], [-4.839, 3.53, 5.501], [1.613, 3.53, 5.501], [-1.613, 3.53, 5.501], [-9.676, 9.121, 5.582], [-3.225, 9.121, 5.582], [-6.45, 9.121, 5.582], [-3.225, 4.559, 5.582], [-9.676, 13.683, 5.582], [0.001, 4.559, 5.582], [-9.678, 12.541, 7.095], [-6.452, 7.979, 7.095], [-9.678, 7.979, 7.095], [-3.227, 7.979, 7.095], [-0.001, 3.417, 7.095], [-3.227, 3.417, 7.095], [-8.064, 11.403, 7.055], [-4.839, 6.841, 7.055], [-8.064, 6.841, 7.055], [-1.613, 6.841, 7.055], [-11.29, 11.403, 7.055], [-1.613, 2.279, 7.055], [-9.677, 10.264, 7.096], [-6.451, 5.702, 7.096], [-6.451, 10.264, 7.096], [-3.225, 5.702, 7.096], [0.0, 1.14, 7.096], [0.0, 5.702, 7.096], [-8.064, 10.264, 8.714], [-4.839, 5.702, 8.714], [-8.064, 5.702, 8.714], [-1.613, 5.702, 8.714], [-11.29, 10.264, 8.714], [-1.613, 1.14, 8.714], [-11.29, 7.983, 8.714], [-4.839, 7.983, 8.714], [-8.064, 7.983, 8.714], [-4.839, 3.421, 8.714], [1.613, 3.421, 8.714], [-1.613, 3.421, 8.714], [-9.677, 9.124, 8.714], [-6.452, 4.562, 8.714], [-6.452, 9.124, 8.714], [-3.226, 4.562, 8.714], [0.0, 0.0, 8.714], [0.0, 4.562, 8.714], [-9.687, 12.537, 10.355], [-6.435, 8.007, 10.301], [-9.667, 8.012, 10.34], [-3.202, 7.991, 10.299], [-0.006, 3.401, 10.317], [-3.264, 3.414, 10.299], [-9.666, 10.279, 10.356], [-6.414, 5.715, 10.296], [-6.444, 10.292, 10.313], [-3.248, 5.699, 10.301], [-0.012, 1.118, 10.34], [-0.017, 5.685, 10.304], [-8.047, 11.412, 10.355], [-4.826, 6.838, 10.32], [-8.038, 6.884, 10.323], [-1.626, 6.851, 10.324], [1.596, 2.28, 10.352], [-1.639, 2.246, 10.326], [-7.994, 10.267, 12.006], [-4.824, 5.664, 11.978], [-7.984, 5.743, 11.824], [-1.662, 5.703, 11.849], [-11.312, 10.27, 11.964], [-1.692, 1.055, 11.96], [-11.269, 7.99, 11.968], [-4.788, 7.992, 11.838], [-7.987, 8.087, 11.954], [-4.859, 3.47, 11.982], [1.553, 3.433, 12.006], [-1.691, 3.391, 11.83], [-9.672, 9.186, 11.986], [-6.47, 4.578, 11.926], [-6.325, 9.171, 11.921], [-3.21, 4.554, 11.928], [-12.908, 9.073, 11.985], [-0.123, 4.532, 11.931], [-9.644, 12.495, 13.689], [-6.175, 8.036, 13.525], [-9.649, 8.072, 13.565], [-3.363, 7.986, 13.585], [-0.317, 3.367, 13.508], [-3.162, 3.398, 13.566], [-7.871, 11.32, 13.574], [-4.799, 6.679, 13.578], [-7.906, 7.128, 13.549], [-1.657, 7.02, 13.59], [1.425, 2.371, 13.56], [-1.759, 2.034, 13.556], [-9.7, 10.329, 13.663], [-6.52, 5.757, 13.567], [-6.127, 10.344, 13.508], [-3.107, 5.709, 13.587], [-0.033, 1.054, 13.556], [-0.26, 5.675, 13.55], [-7.536, 11.087, 15.656], [-4.545, 12.137, 15.648], [-9.468, 13.252, 16.448], [-6.675, 14.092, 16.41], [-11.534, 15.291, 15.678], [-8.6, 16.288, 15.633], [-14.552, 16.641, 15.719], [-11.66, 18.151, 16.257], [-17.332, 18.359, 16.258], [-14.495, 19.862, 15.723], [-7.666, 12.709, 18.655], [-4.672, 14.159, 18.537], [-10.27, 14.975, 18.56], [-7.395, 16.007, 18.582], [-12.906, 16.48, 18.452], [-9.693, 17.989, 18.442], [-15.3, 18.33, 18.459], [-12.579, 19.874, 18.428], [-5.174, 11.057, 18.506], [-15.241, 21.367, 18.462], [-6.944, 11.17, 21.063], [-4.041, 12.539, 21.063], [-9.525, 12.995, 21.063], [-6.622, 14.364, 21.063], [-12.106, 14.82, 21.063], [-9.202, 16.188, 21.063], [-14.686, 16.645, 21.063], [-11.783, 18.013, 21.063], [-17.267, 18.469, 21.063], [-14.364, 19.838, 21.063], [-7.697, 12.843, 23.577], [-4.794, 14.212, 23.577], [-10.278, 14.668, 23.577], [-7.374, 16.036, 23.577], [-12.858, 16.492, 23.577], [-9.955, 17.861, 23.577], [-15.439, 18.317, 23.577], [-12.536, 19.686, 23.577], [-5.116, 11.018, 23.577], [-15.116, 21.511, 23.577]]}, "run_times": ["search of a film's placings with PET-MAD (148 atoms): 201 s on 16 vCPUs (AMD EPYC).", "r²SCAN+rVV10 relaxation of a slab, 5 runs (40 to 148 atoms): 57 to 748 s each on 16 vCPUs (AMD EPYC, Intel Xeon).", "r²SCAN+rVV10 levels of a slab (148 atoms): 135 s on 16 vCPUs (AMD EPYC)."]}